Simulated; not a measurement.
{"material": "amorphous Sn₅₃In₂₈Hf₁₉ oxide", "family": "amorphous oxide semiconductors", "design": {"base": "Sn", "second": "Hf", "second_percent": 19, "third": "In", "third_percent": 28, "fourth": null, "fourth_percent": 0}, "nominal_atomic_percent": {"Hf": 6.64, "In": 9.79, "O": 65.03, "Sn": 18.53}, "method": "One cell of this glass, which learned potentials quenched from the melt and DFT then relaxed. One cell's values scatter about the glass's. Springs kept the hot anions from pairing. So fast a quench leaves more disorder than a real glass has, and the composition may really crystallise or unmix. VASP then calculated the cells in r²SCAN+rVV10 at one k-point, without spin. A cell counts as relaxed if no force is over 0.15 eV/Å. A learned potential proposes how the ions follow a strain or a field, and directions in which it slides are pinned. That can leave one cell's modulus a fifth too high. The moduli are Voigt's averages, an upper bound. Neighbours are counted within 1.32 times the cation's usual distance to its three nearest anions, and their means are over the cations. The mean bond length averages each kind of bond's median. The formation energy is from the elements' crystals and molecules, whose runs had their own cutoff and k-meshes, with no correction. The electrons' responses are plain r²SCAN's. ε∞ is from our DFT code, by perturbation theory on a 3×3×3 mesh, with the cells as VASP had relaxed them. The ions' part of κ is VASP's, with Born charges from a finite field at one k-point. The spectrum is VASP's, of independent electrons on a 3×3×3 mesh, with the empty bands raised by HSE06's shift. Tauc's line is fitted where α is 30,000 to 200,000 per cm, and no gap is given where it ends well below the cells' lowest transitions. The index is at 633 nm, from our DFT code's ε∞, with that spectrum's dispersion.", "check_against_measurements": {"summary": "Against measurements on dense films and bulk glasses of oxides and oxynitrides, this method's mean error, and its root-mean-square error in a change, were: density 1% low and 5% (45 cases); Young's modulus 18% low and 21% (29 cases); index 1% high and 3% (34 cases); dielectric constant κ 3% low and 37% (76 cases); Tauc gap 13% low and 23% (31 cases, and 1 with no value). Over amorphous materials of all sorts, they were 1% high and 2% for 50 bond lengths, and 1% high and 13% for 53 coordination numbers. No formation energy or thermal conductivity was compared. Those cases had ε∞ from VASP's finite field at one k-point, so the index and κ with our DFT code's ε∞ haven't been compared with measurements.", "properties": {"density": {"bar": "met", "least_change_taken_as_resolved": "12%"}, "Young's modulus": {"bar": "missed, with an error in a change of 21% (23% among films), against a bar of 11% and 64% for predicting no change", "least_change_taken_as_resolved": "26%"}, "refractive index": {"bar": "missed, with an error in a change of 4.1% among films, against a bar of 3.5% and 19% for predicting no change", "least_change_taken_as_resolved": "7%"}, "dielectric constant κ": {"bar": "missed, with an error in a change of 37% (45% among films), against a bar of 15% and 90% for predicting no change", "least_change_taken_as_resolved": "57%"}, "mean bond length": {"bar": "missed, with an error in a change of 2.7% among films, against a bar of 2% and 22% for predicting no change", "least_change_taken_as_resolved": "4%"}, "mean coordination number": {"bar": "missed, with an error in a change of 13% (15% among films), against a bar of 10% and 69% for predicting no change", "least_change_taken_as_resolved": "17%"}}}, "atoms_in_the_cell": {"Hf": 7, "In": 10, "O": 67, "Sn": 19}, "density_g_per_cm3": 7.25, "youngs_modulus_gpa": 102.897, "mean_coordination": 5.833, "mean_bond_length_angstrom": 2.094, "formation_energy_ev_per_atom": -2.142, "static_dielectric_constant": 18.665, "refractive_index": 2.142, "tauc_gap_ev": 2.614, "bulk_modulus_gpa": 86.746, "shear_modulus_gpa": 39.506, "electronic_dielectric_constant": 4.389, "hse06_gap_between_levels_at_gamma_ev": 2.456, "failures": [], "structure_from_the_learned_potential": {"cubic_cell_side_angstrom": 10.997, "positions_angstrom": {"Hf": [[8.005, 3.7, 2.706], [6.032, 7.59, 4.12], [5.359, 9.321, 1.477], [8.887, 8.92, 3.478], [0.802, 8.263, 6.219], [9.627, 6.181, 4.94], [5.854, 3.332, 10.398]], "In": [[2.919, 8.11, 9.517], [4.232, 5.659, 7.21], [1.603, 0.036, 7.882], [3.377, 9.456, 4.255], [0.738, 0.287, 4.399], [1.849, 6.185, 3.951], [0.597, 4.077, 6.526], [9.129, 10.18, 6.744], [3.732, 1.97, 5.533], [6.638, 0.424, 4.353]], "O": [[5.806, 10.181, 10.652], [4.78, 1.771, 8.872], [0.365, 6.185, 6.003], [6.962, 8.97, 2.736], [4.59, 2.654, 3.594], [4.409, 8.161, 2.889], [6.675, 7.829, 0.369], [8.419, 0.597, 8.014], [5.114, 6.25, 5.318], [6.394, 9.799, 8.002], [1.929, 2.495, 1.768], [0.22, 10.394, 6.179], [7.974, 9.948, 5.058], [9.957, 10.559, 3.409], [8.77, 9.444, 9.856], [4.661, 4.27, 8.825], [10.14, 2.688, 6.447], [3.528, 10.075, 8.834], [2.143, 4.756, 7.788], [10.436, 6.834, 10.296], [10.807, 10.665, 8.885], [9.388, 4.225, 4.233], [4.194, 3.947, 5.896], [0.335, 0.28, 1.161], [10.894, 5.803, 3.221], [2.414, 6.214, 10.268], [6.636, 3.71, 1.288], [2.833, 0.722, 4.12], [8.005, 7.215, 4.364], [6.895, 3.979, 4.427], [7.441, 7.03, 8.51], [2.433, 7.674, 5.147], [7.335, 4.82, 10.157], [10.307, 2.121, 10.146], [7.91, 1.722, 3.174], [3.408, 10.69, 1.103], [2.339, 1.12, 9.712], [4.01, 8.14, 0.336], [5.216, 9.122, 5.255], [7.379, 1.621, 5.872], [1.515, 4.099, 4.498], [2.711, 9.892, 6.365], [10.88, 1.916, 3.636], [7.133, 1.869, 9.797], [5.197, 10.987, 2.896], [1.287, 8.119, 8.171], [1.635, 7.281, 1.852], [6.038, 5.972, 2.808], [7.313, 3.534, 7.646], [1.198, 9.022, 10.586], [10.309, 4.772, 8.53], [8.584, 5.693, 1.711], [5.117, 0.613, 6.432], [8.636, 5.365, 6.474], [9.877, 8.352, 7.388], [4.553, 2.032, 0.475], [1.797, 3.496, 10.073], [10.117, 8.414, 1.783], [8.473, 0.29, 0.795], [3.393, 5.315, 2.84], [4.885, 5.325, 0.296], [4.295, 7.618, 7.937], [2.232, 1.968, 7.084], [1.538, 9.637, 3.343], [9.76, 3.077, 1.741], [10.364, 8.137, 4.683], [0.491, 4.849, 0.871]], "Sn": [[6.742, 5.877, 0.861], [4.191, 0.355, 10.281], [9.592, 1.073, 2.187], [3.373, 6.386, 1.095], [1.007, 9.326, 1.502], [4.986, 4.598, 4.07], [6.612, 1.497, 7.774], [6.966, 8.646, 9.539], [9.01, 0.631, 9.928], [8.36, 3.371, 5.861], [8.313, 5.248, 8.466], [10.59, 8.657, 9.287], [4.617, 9.547, 7.125], [3.726, 1.411, 2.284], [1.017, 1.859, 0.044], [10.437, 6.483, 1.345], [3.07, 3.057, 8.596], [0.423, 3.667, 2.842], [0.763, 5.206, 9.805]]}}, "structure_relaxed_by_dft": {"cubic_cell_side_angstrom": 10.945, "positions_angstrom": {"Hf": [[8.054, 3.715, 2.649], [6.092, 7.683, 4.157], [5.361, 9.268, 1.44], [8.929, 8.821, 3.372], [0.808, 8.246, 6.216], [9.614, 6.119, 4.923], [5.819, 3.307, 10.378]], "In": [[2.896, 8.078, 9.461], [4.349, 5.705, 7.202], [1.486, 0.118, 7.874], [3.303, 9.397, 4.215], [0.684, 0.282, 4.503], [1.907, 6.091, 4.056], [0.605, 4.021, 6.54], [8.896, 9.978, 6.692], [3.672, 2.051, 5.494], [6.692, 0.366, 4.176]], "O": [[5.695, 10.133, 10.551], [4.715, 1.826, 8.917], [0.415, 6.127, 5.964], [6.983, 8.955, 2.653], [4.576, 2.681, 3.595], [4.431, 8.152, 2.895], [6.643, 7.786, 0.319], [8.38, 0.591, 7.913], [5.216, 6.287, 5.322], [6.357, 9.781, 7.893], [1.939, 2.538, 1.756], [0.091, 10.325, 6.242], [7.751, 9.662, 5.006], [9.754, 10.574, 3.567], [8.633, 9.347, 9.722], [4.7, 4.303, 8.797], [10.118, 2.593, 6.413], [3.443, 10.061, 8.785], [2.157, 4.803, 7.768], [10.364, 6.792, 10.256], [10.717, 10.601, 8.958], [9.446, 4.147, 4.203], [4.24, 4.001, 5.894], [0.365, 0.301, 1.184], [10.923, 5.764, 3.226], [2.44, 6.18, 10.222], [6.625, 3.688, 1.299], [2.812, 0.723, 4.114], [8.036, 7.11, 4.215], [6.94, 3.976, 4.369], [7.226, 6.902, 8.359], [2.477, 7.63, 5.189], [7.336, 4.774, 10.115], [10.202, 2.14, 10.056], [7.909, 1.737, 3.106], [3.239, 10.598, 1.147], [2.238, 1.098, 9.711], [3.995, 8.096, 0.335], [5.128, 9.196, 5.218], [7.267, 1.538, 5.778], [1.581, 3.994, 4.53], [2.564, 9.867, 6.346], [10.88, 1.876, 3.603], [7.084, 1.814, 9.755], [5.197, 0.03, 2.764], [1.24, 7.989, 8.152], [1.68, 7.287, 1.858], [6.041, 6.03, 2.798], [7.269, 3.448, 7.574], [1.2, 8.958, 10.514], [10.259, 4.752, 8.466], [8.62, 5.674, 1.683], [4.944, 0.694, 6.549], [8.602, 5.27, 6.414], [9.794, 8.226, 7.361], [4.502, 2.003, 0.516], [1.784, 3.497, 10.0], [10.168, 8.437, 1.746], [8.49, 0.212, 0.778], [3.416, 5.289, 2.863], [4.883, 5.271, 0.32], [4.333, 7.665, 7.925], [2.159, 2.037, 7.059], [1.434, 9.589, 3.392], [9.797, 3.046, 1.691], [10.325, 8.09, 4.683], [0.558, 4.845, 0.852]], "Sn": [[6.745, 5.857, 0.867], [4.074, 0.361, 10.26], [9.587, 1.035, 2.17], [3.375, 6.341, 1.105], [1.203, 9.364, 1.463], [5.047, 4.632, 4.048], [6.544, 1.453, 7.733], [6.836, 8.551, 9.405], [8.942, 0.607, 9.844], [8.344, 3.252, 5.795], [8.247, 5.178, 8.39], [10.501, 8.595, 9.263], [4.518, 9.601, 7.082], [3.673, 1.432, 2.308], [0.943, 1.928, 0.058], [10.502, 6.493, 1.354], [3.083, 3.113, 8.544], [0.457, 3.644, 2.87], [0.777, 5.219, 9.724]]}}, "run_times": ["r²SCAN response to a field in our DFT code, 4 runs (100 to 103 atoms): 33 to 51 s each on one H100."]}